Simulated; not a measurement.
{"formula": "KCa2Cd2Sb3", "space_group": "Pnma", "property": "relaxed structure and formation energy", "method": {"name": "r²SCAN+rVV10", "program": "dft"}, "notes": ["A learned potential took the relaxation's first steps, and DFT finished it. No distortion of lower symmetry was looked for, except any that an order of spins or orbitals brings, so the crystal may be unstable against one.", "The values with spin–orbit coupling rest on a further run, with no atom moved. All the others leave it out.", "The hull is built from a list of measured and predicted phases of these elements, in the same method. Most of those were relaxed by a learned potential and then loosely by DFT, which in a few left the potential's cell as it was.", "A label such as Ca1 counts that element's sites, in the structure's order.", "The formation energy is relative to bcc K, fcc Ca, hcp Cd and rhombohedral Sb.", "Our list of phases has no other structure of this formula, so none was compared.", "Its band edges weren't searched for again with spin–orbit coupling, so its gap with that may be too wide. Its two gaps alone don't show whether spin–orbit coupling has inverted the bands.", "With spin–orbit coupling a gap in r²SCAN+rVV10 is usually too narrow, unless the bands are inverted, so it needn't be nearer the real one than the gap without."], "caution": "Some of these results are doubtful; see the notes after them.", "values": {"formation_energy_eV_per_atom": -0.803, "energy_above_hull_meV_per_atom": 0, "cohesive_energy_eV_per_atom": 2.85, "band_gap_eV": 0.34, "gap_is_direct": true, "least_direct_gap_eV": 0.34, "density_g_per_cm3": 5.05, "volume_Å3_per_atom": 29.15, "magnetic_order": "none", "formation_energy_with_spin_orbit_eV_per_atom": -0.803, "band_gap_with_spin_orbit_eV": 0.15, "least_direct_gap_with_spin_orbit_eV": 0.15, "dimensions_of_bonding": 3, "is_polar": false, "nearest_neighbours_Å": {"Cd–Sb": 2.79, "Ca–Sb": 3.19, "K–Sb": 3.37}, "neighbours": {"K": "5 Sb (2 at 3.37, 2 at 3.51 and 1 at 3.76 Å), 2 K at 3.47 Å and 3 Cd (2 at 3.54 and 1 at 3.84 Å) [1 more Sb at 4.27 Å]", "Ca1": "6 Sb at 3.19 to 3.49 Å, 3 Cd (1 at 3.33 and 2 at 3.73 Å) and 1 Ca at 3.91 Å", "Ca2": "6 Sb at 3.21 to 3.72 Å, 5 Cd (2 at 3.30, 2 at 3.60 and 1 at 3.74 Å) and 1 Ca at 3.91 Å", "Cd1": "4 Sb (2 at 2.79, 1 at 2.89 and 1 at 2.96 Å), 4 Ca (2 at 3.30 and 2 at 3.73 Å) and 1 K at 3.84 Å", "Cd2": "4 Sb (1 at 2.85, 2 at 2.92 and 1 at 2.93 Å), 4 Ca (1 at 3.33, 2 at 3.60 and 1 at 3.74 Å) and 2 K at 3.54 Å", "Sb1": "2 Cd at 2.85 and 2.89 Å (112° apart), 4 Ca (2 at 3.26 and 2 at 3.34 Å) and 3 K (2 at 3.51 and 1 at 3.76 Å)", "Sb2": "3 Cd (2 at 2.79 and 1 at 2.93 Å), 3 Ca (1 at 3.19, 1 at 3.32 and 1 at 3.72 Å) and 2 K at 3.37 Å", "Sb3": "3 Cd (2 at 2.92 and 1 at 2.96 Å) and 5 Ca (1 at 3.21, 2 at 3.36 and 2 at 3.49 Å)"}, "lowest_mixture_of_other_formulas": [{"formula": "Ca2CdSb2", "space_group": "Pnma", "share_of_atoms": 0.625, "formation_energy_eV_per_atom": -0.96, "structure_is_from": "the Materials Project"}, {"formula": "KCdSb", "space_group": "Pnma", "share_of_atoms": 0.375, "formation_energy_eV_per_atom": -0.52, "structure_is_by_analogy": true}], "energy_above_that_mixture_meV_per_atom": -8}, "structure": {"cell": {"a": 12.309, "b": 4.757, "c": 15.928}, "sites": [["K", "4c", 0.0885, 0.25, 0.0402], ["Ca", "4c", 0.143, 0.25, 0.7767], ["Ca", "4c", 0.3987, 0.25, 0.9223], ["Cd", "4c", 0.1236, 0.25, 0.2798], ["Cd", "4c", 0.2027, 0.25, 0.5729], ["Sb", "4c", 0.2909, 0.25, 0.4072], ["Sb", "4c", 0.3873, 0.25, 0.6888], ["Sb", "4c", 0.418, 0.25, 0.1233]], "relaxed_in": "r²SCAN+rVV10", "before_relaxation": {"source": "a calculated one from the Materials Project", "space_group": "Pnma", "cell": {"a": 12.485, "b": 4.843, "c": 16.098}, "sites": [["K", "4c", 0.0897, 0.25, 0.0393], ["Ca", "4c", 0.1435, 0.25, 0.7773], ["Ca", "4c", 0.3998, 0.25, 0.9226], ["Cd", "4c", 0.1232, 0.25, 0.2792], ["Cd", "4c", 0.2016, 0.25, 0.573], ["Sb", "4c", 0.2905, 0.25, 0.4069], ["Sb", "4c", 0.3896, 0.25, 0.6889], ["Sb", "4c", 0.4184, 0.25, 0.1246]]}}, "notes_on_the_results": {"notes": ["With a gap as narrow as this crystal's, r²SCAN+rVV10 can put the wrong valley lowest, as it does in Ge.", "The relaxed crystal is itself among the listed phases, one from the Materials Project, and the Materials Project or the COD lists a sample in its space group.", "No moments survive from a start with parallel spins.", "The band gap is direct, at Γ.", "In r²SCAN+rVV10, a gap as narrow as this crystal's is often half the real one, or less."], "on_the_method": {"known_error": "On compounds with a large volume per atom in our tests, it missed measured formation enthalpies by 0.06 eV per atom and volumes by 1.7% on average. Its competing phases and elements may have used any of our builds. Put on one zero, their energies agreed within 0.13 meV per atom in nine of ten, but about one magnetic run in fifty ended in another state."}}, "run_times": {"relaxation_and_ground_state": ["The learned potential PET-MAD, first guess at the structure, which DFT may not use (32 atoms): 15 s on 4 vCPUs (AMD EPYC).", "r²SCAN+rVV10 single point, 4 runs (32 atoms): from 18 s (12 k-points, spin-polarised) to 22 s (48 k-points) on 16 vCPUs (AMD EPYC), summing to 77 s.", "r²SCAN+rVV10 single point, 2 runs (32 atoms, 12 k-points): 24 s and 29 s (light settings) on 4 vCPUs (AMD EPYC).", "r²SCAN+rVV10 relaxation (32 atoms, 20 k-points, 6 steps): 24 s on 16 vCPUs (AMD EPYC).", "r²SCAN+rVV10 single point with band energies, 2 runs (32 atoms, 32 k-points): 18 s (bands at 4 k-points) and 53 s (bands at 66 k-points) on 16 vCPUs (AMD EPYC).", "r²SCAN+rVV10+SOC single point with band energies (32 atoms, 12 k-points, bands at 13 k-points): 69 s on 16 vCPUs (AMD EPYC).", "Together these used 69 vCPU-minutes."]}}